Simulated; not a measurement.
{"series": "Ions by the loss of X from AlEtX, in the gas", "what_changes": "the ligand X", "about": "These values are gathered from the members' own records, and the series may have further members that aren't given here. A pair of members is compared in the methods that have both. The methods disagree on it if two put it in opposite orders, each by more than any stated margin, and it's otherwise too close to tell if one is within that margin. Signs are counted likewise. A percentage is null where the mean size is within the margin. Agreement between methods doesn't show that they're right.", "quantities": [{"quantity": "the threshold at 0 K of dissociative attachment, with the electron on what is lost, in eV", "methods_and_checks": ["A threshold is the least energy that an electron has to bring for the parts at rest, with no barrier or resonance calculated, and a negative one means that the step gives out energy. Single points in PySCF, in a triple-zeta basis with diffuse functions (quadruple zeta for CCSD(T)), on ωB97X-D3(BJ) structures, with a shared spin–orbit shift and, unless the value is vertical, zero-point energy. A member may never have been made. Each ion has the lowest form that any start reached. Other isomers weren't searched for, and may lie lower. Thresholds of attachment aren't checked against measurements."], "members": [{"member": "e⁻ + AlHEt → AlEt + H⁻ (X = H)", "ωB97M-V": 1.12, "PBE0-D3(BJ)": 1.47, "r²SCAN-D4": 1.57, "B2GP-PLYP-D3(BJ)": 1.47, "CCSD(T)": 1.25}, {"member": "e⁻ + AlMeEt → AlEt + CH3⁻ (X = Me)", "ωB97M-V": 1.76, "PBE0-D3(BJ)": 2.09, "r²SCAN-D4": 2.17, "B2GP-PLYP-D3(BJ)": 1.94, "CCSD(T)": 1.81}, {"member": "e⁻ + AlEt2 → AlEt + C2H5⁻ (X = Et)", "ωB97M-V": 1.79, "PBE0-D3(BJ)": 2.13, "r²SCAN-D4": 2.19, "B2GP-PLYP-D3(BJ)": 1.98, "CCSD(T)": 1.85}, {"member": "e⁻ + AlEtCl → AlEt + Cl⁻ (X = Cl)", "ωB97M-V": -0.01, "PBE0-D3(BJ)": 0.27, "r²SCAN-D4": 0.43, "B2GP-PLYP-D3(BJ)": 0.16, "CCSD(T)": 0.08}], "agreement": {"margin": 0.05, "all methods": {"on_each_member's_sign": {"agree": 3, "disagree": 0, "too_close_to_tell": 1}, "on_each_pair's_order": {"agree": 5, "disagree": 0, "too_close_to_tell": 1}}, "PBE0-D3(BJ) against ωB97M-V": {"on_each_member's_sign": {"agree": 3, "disagree": 0, "too_close_to_tell": 1}, "on_each_pair's_order": {"agree": 5, "disagree": 0, "too_close_to_tell": 1}, "mean_difference": 0.325, "mean_absolute_difference_as_percent_of_the_mean_size": 27.8, "mean_absolute_difference_in_changes_between_members_as_percent_of_their_mean_size": 3.6}, "r²SCAN-D4 against ωB97M-V": {"on_each_member's_sign": {"agree": 3, "disagree": 0, "too_close_to_tell": 1}, "on_each_pair's_order": {"agree": 5, "disagree": 0, "too_close_to_tell": 1}, "mean_difference": 0.425, "mean_absolute_difference_as_percent_of_the_mean_size": 36.3, "mean_absolute_difference_in_changes_between_members_as_percent_of_their_mean_size": 3.0}, "B2GP-PLYP-D3(BJ) against ωB97M-V": {"on_each_member's_sign": {"agree": 3, "disagree": 0, "too_close_to_tell": 1}, "on_each_pair's_order": {"agree": 5, "disagree": 0, "too_close_to_tell": 1}, "mean_difference": 0.222, "mean_absolute_difference_as_percent_of_the_mean_size": 19.0, "mean_absolute_difference_in_changes_between_members_as_percent_of_their_mean_size": 9.1}, "CCSD(T) against ωB97M-V": {"on_each_member's_sign": {"agree": 3, "disagree": 0, "too_close_to_tell": 1}, "on_each_pair's_order": {"agree": 5, "disagree": 0, "too_close_to_tell": 1}, "mean_difference": 0.0825, "mean_absolute_difference_as_percent_of_the_mean_size": 7.1, "mean_absolute_difference_in_changes_between_members_as_percent_of_their_mean_size": 4.5}}}, {"quantity": "the threshold at 0 K of dissociative ionisation, in eV", "methods_and_checks": ["A threshold is the least energy that an electron has to bring for the parts at rest, with no barrier or resonance calculated, and a negative one means that the step gives out energy. Single points in PySCF, in a triple-zeta basis with diffuse functions (quadruple zeta for CCSD(T)), on ωB97X-D3(BJ) structures, with a shared spin–orbit shift and, unless the value is vertical, zero-point energy. A member may never have been made. Each ion has the lowest form that any start reached. Other isomers weren't searched for, and may lie lower. The check that follows covers only the members that are marked as within it. On 16 measured thresholds of dissociative ionisation (of halomethanes, three hydrides and three carbonyls), ωB97M-V is off by a mean of 0.25 eV (2.1%), which passes the limit of 3% that was set beforehand, as do its trends."], "members": [{"member": "e⁻ + AlHEt → AlEt⁺ + H + 2 e⁻ (X = H)", "ωB97M-V": 9.31, "PBE0-D3(BJ)": 9.38, "r²SCAN-D4": 9.5, "B2GP-PLYP-D3(BJ)": 9.36, "CCSD(T)": 9.54}, {"member": "e⁻ + AlMeEt → AlEt⁺ + CH3 + 2 e⁻ (X = Me)", "ωB97M-V": 9.24, "PBE0-D3(BJ)": 9.35, "r²SCAN-D4": 9.3, "B2GP-PLYP-D3(BJ)": 9.28, "CCSD(T)": 9.43}, {"member": "e⁻ + AlEt2 → AlEt⁺ + C2H5 + 2 e⁻ (X = Et)", "ωB97M-V": 8.97, "PBE0-D3(BJ)": 9.07, "r²SCAN-D4": 9.01, "B2GP-PLYP-D3(BJ)": 9.03, "CCSD(T)": 9.19}, {"member": "e⁻ + AlEtCl → AlEt⁺ + Cl + 2 e⁻ (X = Cl)", "ωB97M-V": 11.0, "PBE0-D3(BJ)": 11.12, "r²SCAN-D4": 11.26, "B2GP-PLYP-D3(BJ)": 11.06, "CCSD(T)": 11.17}], "agreement": {"margin": 0.05, "all methods": {"on_each_member's_sign": {"agree": 4, "disagree": 0}, "on_each_pair's_order": {"agree": 5, "disagree": 0, "too_close_to_tell": 1}}, "PBE0-D3(BJ) against ωB97M-V": {"on_each_member's_sign": {"agree": 4, "disagree": 0}, "on_each_pair's_order": {"agree": 5, "disagree": 0, "too_close_to_tell": 1}, "mean_difference": 0.1, "mean_absolute_difference_as_percent_of_the_mean_size": 1.0, "mean_absolute_difference_in_changes_between_members_as_percent_of_their_mean_size": 2.6}, "r²SCAN-D4 against ωB97M-V": {"on_each_member's_sign": {"agree": 4, "disagree": 0}, "on_each_pair's_order": {"agree": 6, "disagree": 0}, "mean_difference": 0.137, "mean_absolute_difference_as_percent_of_the_mean_size": 1.4, "mean_absolute_difference_in_changes_between_members_as_percent_of_their_mean_size": 12.8}, "B2GP-PLYP-D3(BJ) against ωB97M-V": {"on_each_member's_sign": {"agree": 4, "disagree": 0}, "on_each_pair's_order": {"agree": 6, "disagree": 0}, "mean_difference": 0.0525, "mean_absolute_difference_as_percent_of_the_mean_size": 0.5, "mean_absolute_difference_in_changes_between_members_as_percent_of_their_mean_size": 1.1}, "CCSD(T) against ωB97M-V": {"on_each_member's_sign": {"agree": 4, "disagree": 0}, "on_each_pair's_order": {"agree": 6, "disagree": 0}, "mean_difference": 0.202, "mean_absolute_difference_as_percent_of_the_mean_size": 2.1, "mean_absolute_difference_in_changes_between_members_as_percent_of_their_mean_size": 3.4}}}]}